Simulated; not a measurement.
{"formula": "CoNi5", "space_group": "Cmmm", "property": "phonon-limited electrical resistivity", "method": {"name": "Harmonic phonons and their coupling to each spin's electrons by linear response in PBEsol, without spin–orbit coupling, and then the Boltzmann equation with the spins held in the ground state's order, whose result our own script scales to the converged plasma energies", "program": "dft", "known_error": "It leaves out magnons and disorder of the spins, and in our tests it gave 0.24 to 0.79 times the measured resistivities of seven magnets that are ordered at 300 K, and Fe's current a polarisation of 21%, against 77% measured in a film (arXiv:2412.20531)."}, "notes": ["Its metals are perfectly ordered here, and a real alloy of them may not be. The resistivity is the ordered model's. Scattering by disorder is left out, and can far outweigh the phonons', so the disordered alloy's may be many times higher.", "The mesh of phonons stands for a supercell 15 Å wide.", "The resistivity that is given without an axis is the inverse of the conductivity's mean over directions, any mean free path is a mean too, and each plasma energy a root mean square.", "The current is shared between the spins by Ziman's formula, as if only phonons scattered, and no collision flipped a spin.", "Magnons and disorder of the spins are left out. They add to the resistivity and mix the two spins' currents, the more so the nearer the ordering temperature is, which isn't calculated here.", "A magnet's phonons are interpolated plainly, with no correction from the mesh for the Fermi surface, which can put λ a fifth or more off.", "These numbers are for spins that are held in order, which can itself make directions differ. If the real crystal orders only below 300 K, or not at all, then at 300 K its current isn't polarised, and any disordered moments may scatter more than the phonons do.", "It's in PBEsol since we don't run r²SCAN's linear response on magnets.", "The remaining notes are on the crystal's structure and ground state.", "r²SCAN puts the magnetic metals Cr, Fe and Co too low in energy beside many of their compounds, so one that has been made can seem unstable, most of all where that element is among its competing phases.", "r²SCAN can give a metal moments that are too large, or that the real one lacks, and can choose the wrong order."], "caution": "Some of these results are doubtful; see the notes after them.", "structure": {"cell": {"a": 3.487, "b": 10.456, "c": 3.474}, "sites": [["Co", "2a", 0, 0, 0], ["Ni", "2c", 0.5, 0, 0.5], ["Ni", "4i", 0, 0.3353, 0], ["Ni", "4j", 0, 0.1668, 0.5]], "relaxed_in": "r²SCAN", "starting_structure": "a calculated one from the Alexandria database"}, "values": {"resistivity_300K_microohm_cm": 1.9, "resistivity_by_axis_300K_microohm_cm": {"a": 1.9, "b": 1.9, "c": 1.9}, "current_weighted_mean_free_path_300K_nm": 71, "currents_spin_polarisation_towards_the_majority_percent": 89, "largest_size_of_that_polarisation_along_any_direction_percent": 93, "carriers_by_spin": {"majority": {"plasma_energy_eV": 5.3, "states_at_fermi_level_per_eV_per_atom": 0.16, "electron_phonon_coupling_lambda": 0.057, "transport_electron_phonon_coupling": 0.056}, "minority": {"plasma_energy_eV": 3.3, "states_at_fermi_level_per_eV_per_atom": 1.12, "electron_phonon_coupling_lambda": 0.33, "transport_electron_phonon_coupling": 0.37}}}, "ground_state": {"method": "r²SCAN", "program": "dft", "energy_above_hull_meV_per_atom": 11, "magnetic_order": "ferromagnetic"}, "notes_on_the_results": {"notes": ["The values aren't for the structure given, but for the one to which it relaxes again in PBEsol, where its volume is 1.5% smaller. The moments within its atoms' spheres are 16% below the ground state's, and its net moment is 4.90 μB per formula unit, against the ground state's 5.61.", "Any mean free path isn't scaled to the converged plasma energies, and its convergence wasn't checked. With an eighth of the points on the mesh for the Fermi surface, the resistivity differs by up to 2%. For any spin that carries much of the current, the full mesh's density of states is within 3% of the converged one. The phonons' own mesh wasn't refined. At q = (0, 0, 0.5), q = (0, 1, 0.5) and q = (0.5, 0.5, 0) in the reciprocal axes of the cell that is given, where a distortion would double the primitive cell, the phonons are merely interpolated, so an instability there could be missed."]}, "run_times": {"this_property": ["PBEsol single point, 2 runs (6 atoms, spin-polarised): 8 s (160 k-points) and 23 s (1,344 k-points) on 4 vCPUs (Intel Xeon).", "PBEsol relaxation (6 atoms, 576 k-points, spin-polarised, 5 steps): 24 s on 4 vCPUs (Intel Xeon).", "PBEsol DFPT electron–phonon coupling with its ground state and Boltzmann resistivity (6 atoms, 288 k-points, 36-point q-mesh, 7,776-point fine k- and q-mesh, spin-polarised): 89 min on 60 vCPUs (Intel Xeon).", "Together these used 89 vCPU-hours."]}}